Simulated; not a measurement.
{"formula": "Cu3TaTe4", "space_group": "P-43m", "property": "refractive index and optical absorption", "method": {"name": "r²SCAN+rVV10 by independent particles, moved to HSE06's gap, without excitons, local fields, phonons or spin–orbit coupling", "program": "dft", "known_error": "In our tests on 54 crystals with direct gaps over 1.2 eV, it missed the refractive index measured below the gap by 3% on average, while Abbe numbers were about a quarter too high, and absorption near the edge was often only half the measured."}, "notes": ["If p, d or f levels of Te form a band edge, spin–orbit coupling mixes them, which can brighten a weak or forbidden transition, though not one that parity forbids.", "The onsets share the error of HSE06's gap. In our tests on nine compounds of Cu with an early transition metal, HSE06 was usually too wide, by 0.3 eV on average, and in two such oxides of Ag it was within 0.25.", "Coordinates of k are in the reciprocal axes of the conventional cell.", "The remaining notes are on the crystal's structure and ground state.", "r²SCAN+rVV10 puts Cu's and Ag's filled d levels too high, so such a compound's gap is typically 0.6 to 1.1 eV too narrow, and can close."], "caution": "Some of these results are doubtful; see the notes after them.", "structure": {"cell": {"a": 5.902}, "sites": [["Cu", "3c", 0, 0.5, 0.5], ["Ta", "1b", 0.5, 0.5, 0.5], ["Te", "4e", 0.2408, 0.2408, 0.2408]], "relaxed_in": "r²SCAN+rVV10", "starting_structure": "a calculated one from the Materials Project"}, "values": {"refractive_index_at_long_wavelengths": 3.05, "electronic_permittivity": 9.29, "refractive_index_at_589_nm": 3.67, "abbe_number": null, "onset_of_direct_absorption_at_1_per_μm_eV": 2.28, "onset_above_band_gap_eV": 0.55, "onset_of_direct_absorption_at_10_per_μm_eV": 2.52, "direct_absorption_at_589_nm_per_μm": 0, "efficiency_of_an_ideal_solar_cell_0.5_μm_thick_by_direct_absorption_percent": 12.1}, "ground_state": {"method": "r²SCAN+rVV10", "program": "dft", "energy_above_hull_meV_per_atom": 0, "magnetic_order": "none"}, "notes_on_the_results": {"notes": ["Every transition is moved up by 0.50 eV, which makes the least direct gap 2.25 eV, as in HSE06. The band gap in HSE06 is 1.72 eV, and without phonons nothing is absorbed between the two.", "The transition across r²SCAN+rVV10's least direct gap, at a point near k = (0.5, 0.5, 0.18), is forbidden or nearly so: its Kane energy 2|p|²/m is under 0.01 eV. The first transition at that point whose mean Kane energy is 1 eV or more lies 1.01 eV higher.", "Up to 9 eV, the mean ε₂, smoothed, has 5 peaks, of which the lowest in energy and the most prominent are 16 at 3.0 eV, 13 at 3.9 eV, 10 at 5.6 eV and 8.6 at 7.2 eV.", "The index rises by 1.0967 from 656 to 486 nm, for an Abbe number of 2.4, which doesn't count, since the crystal absorbs at or near those wavelengths.", "Sunlight (AM1.5G) offers 21.8 mA/cm² above the band gap of 1.72 eV, of which a film 500 nm thick on a mirror, with no reflection at its front, absorbs 9.4. With only the radiative loss of a perfect absorber with that gap, a film's efficiency would be 12.1%. That counts only direct absorption. With so indirect a gap a real film also absorbs with a phonon's help, as silicon does, and could be far more efficient.", "Spin–orbit coupling, which is left out, narrows the band gap by 0.12 eV, but hardly changes the least direct one."]}, "run_times": {"this_property": ["HSE06 single point with band energies (8 atoms, 5×5×5 k-mesh, bands at 6 k-points): 2.0 min on 16 vCPUs (Intel Xeon).", "r²SCAN+rVV10 single point with independent-particle optics, 2 runs (8 atoms, 5×5×5 k-mesh): 19 s (1 k-point for the optics, 20 empty bands) and 1.7 min (43 empty bands) on 4 vCPUs (Intel Xeon).", "Together these used 40 vCPU-minutes."]}}